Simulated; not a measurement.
{"formula": "Na2Ti3O7", "space_group": "P2_1/m", "property": "the optical frequencies, with the atoms that move in each", "method": {"name": "lattice dynamics at Γ, starting from the crystal as relaxed in r²SCAN+D4", "program": "our DFT code", "run_in": "r²SCAN+D4", "as_run": ["Our DFT code calculated the vibrations at Γ from displacements in r²SCAN+D4, for the relaxed crystal."], "in_general": "The harmonic frequencies at the zone centre of the primitive cell are calculated in the ground state's own method and magnetic order, for a metal or an insulator. They leave out the longitudinal shift, anharmonicity and the rest of the zone, so they can't show that a crystal is stable. Against 15 or more crystals' measurements, r²SCAN's and HSE06's highest frequency was typically 2 or 3% off, more if soft. Our DFT code gives the force constants, or VASP the forces on displaced atoms, from which our own scripts take them. The scripts impose the crystal's symmetry and the acoustic sum rule, and find the modes."}, "notes": ["Our DFT code calculated the vibrations at Γ from displacements in r²SCAN+D4, for the relaxed crystal."], "structure": {"cell": {"a": 8.529, "b": 3.777, "c": 9.115, "beta": 101.78}, "sites": [["Na", "2e", -0.0017, 0.25, 0.1582], ["Na", "2e", 0.1816, 0.25, 0.5861], ["Ti", "2e", 0.5309, 0.25, 0.2802], ["Ti", "2e", 0.6477, 0.25, 0.9853], ["Ti", "2e", 0.7502, 0.25, 0.6765], ["O", "2e", 0.303, 0.25, 0.3166], ["O", "2e", 0.4148, 0.25, 0.0434], ["O", "2e", 0.5153, 0.25, 0.7536], ["O", "2e", 0.6495, 0.25, 0.4631], ["O", "2e", 0.7193, 0.25, 0.1883], ["O", "2e", 0.8264, 0.25, 0.9093], ["O", "2e", 0.9454, 0.25, 0.6534]], "relaxed_in": "r²SCAN+D4", "starting_structure": "a measured one from the Crystallography Open Database"}, "values": {"lowest_optical_vibration_at_Γ_in_cm⁻¹": 72, "highest_vibration_at_Γ_without_the_longitudinal_shift_in_cm⁻¹": 915}, "notes_on_the_results": {"notes": ["Optical vibrations at Γ in cm⁻¹, each with the element that has the largest share of its kinetic energy: 72 (91% Na), 73 (87% Na), 102 (36% Na), 114 (62% Ti), 117 (80% Na), 118 (89% Na), 118 (51% Na), 120 (83% Na), 141 (70% Na), 153 (39% Na), 153 (54% O), 155 (56% O), 156 (67% Na), 171 (37% Ti), 175 (72% Ti), 195 (49% Na), 198 (66% Ti), 198 (60% Ti), 204 (58% Na), 219 (53% Na), 220 (79% O), 224 (82% O), 232 (47% Ti), 233 (35% Na), 235 (56% O), 255 (62% O), 257 (70% O), 260 (68% O), 260 (34% Ti), 278 (68% O), 282 (55% Ti), 285 (51% Ti), 285 (83% O), 289 (73% O), 290 (59% O), 296 (71% O), 300 (69% O), 311 (51% O), 317 (79% O), 319 (55% O), 333 (73% O), 346 (51% O), 351 (86% O), 385 (84% O), 386 (79% O), 398 (95% O), 409 (71% O), 439 (87% O), 448 (89% O), 467 (95% O), 478 (89% O), 484 (90% O), 488 (85% O), 501 (85% O), 522 (93% O), 550 (74% O), 563 (76% O), 578 (72% O), 581 (96% O), 624 (98% O), 649 (99% O), 669 (67% O), 688 (69% O), 720 (89% O), 746 (89% O), 822 (79% O), 847 (80% O), 890 (77% O), 915 (82% O). In a polar crystal these are the transverse frequencies.", "Each element's frequency in cm⁻¹, if one of its atoms moved in every primitive cell, all in step, with the other atoms held, as a root mean square over sites and directions: Na 172, Ti 356 and O 469. That leaves out the forces between an atom and its own copies, the nearest 3.8 Å away, so an atom that moved alone could be far faster. The root mean square of all the frequencies at Γ, with the three acoustic ones as zero, is 406 cm⁻¹."]}, "run_times": {"this_calculation": ["Our DFT code, r²SCAN+D4 finite-difference Γ-point phonons with their ground state (24 atoms, 36 k-points): 13 min on 16 vCPUs (AMD EPYC)."]}}